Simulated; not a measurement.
{"material": "amorphous Si₄O₅N₂", "defect": "Sb in place of Si", "method": "These results are calculated by density functional theory, in the hybrid HSE06 unless a key names another functional. The film is modelled by 6 periodic cells, with no surface, which were chosen from 32 for a low energy, a wide gap and few dangling bonds. First learned NEP potentials quenched them from the melt at about 4 K/ps and a chosen density, with springs against gas molecules, and the learned PET-MAD-S 1.6 annealed those. r²SCAN then aged each by keeping whichever of over 100 local disturbances lowered it, and r²SCAN+rVV10 relaxed it to zero stress. Plain r²SCAN then relaxed its atoms once more. Each site is a random Si atom of a cell. The film only relaxes about the defect, and isn't melted or annealed with it, so an impurity that was there during growth may be bonded otherwise. Our plane-wave PAW DFT code relaxed each charge at fixed volume and spin, first in r²SCAN (500 eV) from distorted starts and from the neighbouring charges' structures, and then in HSE06 (450 eV) from the best of those, at the k-point (¼, ¼, ¼), with Γ too for the band edges. Spin–orbit coupling and zero-point motion are left out. Charged cells have Kumagai and Oba's correction, and vertical levels that of Gake et al., both in our own code, with the film's dielectric constants from perturbation theory in r²SCAN, at Γ in one to three of its cells.", "known_error": "In our tests, mostly on vacancies, H and main-group guests in oxides and nitrides, a site's thermodynamic level in HSE06 moved by 0.05 eV in VASP at the same structures (root mean square), by 0.2 in a cell four times as large, and by 0.2 with 60% more starts, which moved a mean of six sites by 0.1. Most hardly moved, and a few by 1 eV or more. Those starts moved HSE06's vertical levels by 0.4 eV, and formation energies in both HSE06 and r²SCAN by 0.2, apart from two sites in Si₃N₄. Where we compared them, HSE06's gaps of such cells lay from about 1.5 eV under measured ones (SiO₂ and AlN) to about 1 over (Nb₂O₅), so whether a level near an edge is in a real film's gap isn't settled.", "check_against_measurements": "We found no measured level of an identified defect in an amorphous nitride. In HSE06, eleven vertical levels in amorphous oxides were 0.9 eV from measured absorption, photoemission and detrapping energies (root mean square), which misses our bar of 0.6, though an absorption also has the attraction that these leave out. The error in a change was 1.2 eV, against 2.1 for predicting none. HSE06's thermodynamic levels in two silicate glasses failed against redox potentials in melts: under 80% of pairs were in order, and changes were worse than predicting none. A melt compensates each charge and these cells don't, and the errors follow the defect's charge, by about 1 eV for each unit.", "warnings": ["Some of these results are doubtful; see the notes after them."], "definitions": "A level is the Fermi level at which two relaxed charges are equal in energy, whatever barrier lies between them. A vertical level keeps the atoms of its first charge, and has no attraction between electron and hole. Each method's edges are its own highest filled and lowest empty levels of the same cell with nothing added. They can be tail states, and they and the film's own traps can lie on the miscoordinated atoms that a fast quench leaves. U is the level at which a charge gains an electron less that at which it loses one. It is given only at sites where every carrier is on or beside the defect, and the spin on the Sb changes in both steps with no bond between anions made or broken, so its mean needn't be the difference of the mean levels. A carrier counts as spread if under about half of it lies in a sphere of 15 atoms' volume. So small a cell can't hold a shallow, hydrogen-like state. A state with no unpaired electron is spin-restricted. Each method has its own state of each charge, which is the lowest that it found, except that one with a spread carrier has to be 0.7 eV lower to count, and one with a carrier trapped elsewhere 0.5 eV. Charges that weren't tried can be lower, as the film itself can trap further carriers. A bond is any contact within 0.45 Å of the covalent radii's sum that no third atom bridges at over 80°. Formation energies have the Fermi level at the method's own valence edge, and exchange atoms with rhombohedral Sb and Si. They leave out what the glass itself gained, where undoing the defect shows a gain. If the Sb held all the change, its formal valence would be the charge plus 4. An atom's spin or share is that in its Voronoi cell.", "charges_tried": ["+1", "0", "−1"], "site": "5 of 6", "place_angstrom": [10.77, 6.86, 4.54], "bonds_of_the_Si_that_was_there_in_r2scan": "O at 1.60, O at 1.62, N at 1.72, N at 1.77 Å", "the_host_cells_atoms_by_number_of_bonds_in_r2scan": {"N": {"2": 1, "3": 19}, "O": {"2": 49, "3": 1}, "Si": {"4": 40}}, "structure_before_relaxing_made_from_the_r2scan_host": {"lattice_angstrom": [[11.436, -0.091, 0.064], [-0.092, 11.406, 0.148], [0.065, 0.148, 11.152]], "positions_angstrom": {"N1": [10.45, 8.49, 7.92], "N2": [9.74, 11.21, 1.17], "N3": [2.96, 6.52, 1.05], "N4": [5.6, 7.33, 1.32], "N5": [2.16, 5.39, 9.82], "N6": [3.51, 3.82, 0.92], "N7": [4.33, 5.38, 3.16], "N8": [11.22, 1.05, 9.98], "N9": [2.45, 9.31, 1.1], "N10": [0.33, 5.61, 5.06], "N11": [7.03, 7.51, 9.93], "N12": [4.31, 1.19, 1.29], "N13": [8.2, 6.93, 7.5], "N14": [7.2, 0.73, 1.1], "N15": [5.28, 9.98, 1.99], "N16": [6.26, 11.31, 6.02], "N17": [2.19, 2.65, 9.19], "N18": [9.1, 6.66, 4.91], "N19": [1.09, 6.95, 7.54], "N20": [9.8, 6.37, 9.81], "O21": [4.19, 5.6, 5.84], "O22": [6.23, 3.07, 0.58], "O23": [2.22, 8.06, 9.94], "O24": [4.86, 5.73, 10.52], "O25": [0.94, 4.33, 7.57], "O26": [7.29, 8.11, 3.23], "O27": [6.69, 2.39, 7.07], "O28": [11.41, 8.08, 5.4], "O29": [8.11, 5.45, 2.86], "O30": [5.93, 6.0, 7.82], "O31": [3.61, 6.83, 8.09], "O32": [10.62, 11.05, 7.28], "O33": [7.74, 1.95, 4.75], "O34": [1.38, 9.65, 6.94], "O35": [5.77, 0.77, 3.4], "O36": [5.89, 3.79, 4.95], "O37": [8.21, 4.31, 6.11], "O38": [3.22, 10.98, 3.24], "O39": [0.96, 0.05, 1.4], "O40": [11.27, 3.72, 9.96], "O41": [10.38, 4.05, 3.48], "O42": [2.35, 0.18, 10.29], "O43": [8.47, 3.08, 1.95], "O44": [10.83, 7.11, 2.96], "O45": [11.01, 2.24, 1.1], "O46": [3.73, 8.16, 3.11], "O47": [1.71, 4.38, 3.02], "O48": [0.44, 7.33, 0.61], "O49": [10.23, 5.76, 7.17], "O50": [0.22, 10.03, 10.8], "O51": [4.71, 2.51, 9.94], "O52": [1.6, 0.58, 7.84], "O53": [6.08, 8.7, 7.55], "O54": [3.87, 2.71, 3.37], "O55": [4.31, 1.54, 7.54], "O56": [10.2, 5.16, 1.26], "O57": [7.99, 11.05, 3.52], "O58": [0.58, 2.87, 4.9], "O59": [8.27, 10.01, 7.29], "O60": [7.67, 9.54, 1.24], "O61": [1.11, 0.33, 5.26], "O62": [4.05, 4.14, 7.96], "O63": [9.16, 7.47, 0.86], "O64": [9.38, 10.39, 9.61], "O65": [6.46, 6.28, 4.73], "O66": [7.49, 5.68, 11.44], "O67": [6.15, 11.28, 8.44], "O68": [10.83, 0.9, 3.4], "O69": [8.9, 2.52, 10.7], "O70": [1.83, 1.58, 3.05], "Si71": [0.71, 1.43, 4.19], "Si72": [5.82, 1.01, 7.18], "Si73": [3.29, 4.06, 2.65], "Si74": [7.16, 3.13, 5.7], "Si75": [1.98, 7.77, 0.42], "Si76": [6.14, 6.56, 11.08], "Si77": [6.46, 8.71, 1.93], "Si78": [10.53, 6.76, 1.38], "Si79": [0.43, 4.24, 4.03], "Si80": [8.2, 10.95, 1.85], "Si81": [5.21, 5.24, 4.64], "Si82": [9.67, 10.0, 8.05], "Si83": [0.43, 5.59, 6.76], "Si84": [7.76, 6.69, 3.84], "Si85": [3.83, 2.69, 8.61], "Si86": [10.4, 10.98, 10.72], "Si87": [9.7, 7.01, 8.34], "Si88": [2.21, 6.85, 8.86], "Si89": [10.54, 2.49, 10.7], "Si90": [0.77, 11.15, 6.87], "Si91": [4.67, 2.62, 0.38], "Si92": [5.69, 0.29, 1.81], "Si93": [3.62, 9.64, 2.38], "Si94": [8.71, 5.83, 6.33], "Si95": [0.4, 8.38, 6.9], "Si96": [3.38, 1.22, 2.77], "Si97": [1.27, 4.06, 9.17], "Si98": [7.68, 2.35, 0.74], "Si99": [6.68, 10.19, 7.3], "Si100": [4.44, 5.62, 7.44], "Si101": [7.05, 0.5, 4.37], "Si102": [8.53, 6.79, 10.74], "Si103": [6.75, 7.35, 8.24], "Si104": [4.18, 6.84, 2.22], "Si105": [1.48, 10.52, 0.4], "Si106": [1.43, 1.13, 9.33], "Si107": [9.27, 4.42, 2.36], "Si108": [3.35, 5.38, 11.11], "Si109": [11.04, 0.76, 1.8], "Sb110": [10.77, 6.86, 4.54]}}, "gap_in_hse06_ev": 5.08, "gap_in_r2scan_ev": 4.14, "levels": [{"charges": "+1/0", "above_valence_edge_in_hse06_ev": 0.29, "below_conduction_edge_in_hse06_ev": 4.8, "above_valence_edge_in_r2scan_ev": -0.5, "notes_on_hse06": ["Here a carrier lies mainly on the film's atoms beyond the defect's first neighbours at charge 0, in a trap that the film has anyway or that the defect made."]}, {"charges": "0/−1", "above_valence_edge_in_hse06_ev": 1.5, "below_conduction_edge_in_hse06_ev": 3.58, "above_valence_edge_in_r2scan_ev": 0.89, "notes_on_hse06": ["Here a carrier lies mainly on the film's atoms beyond the defect's first neighbours at charge 0, in a trap that the film has anyway or that the defect made."]}], "vertical_levels": [{"from_charge": "+1", "to_charge": "0", "above_valence_edge_in_hse06_ev": 3.21, "below_conduction_edge_in_hse06_ev": 1.88}], "states_in_hse06": [{"charge": "+1", "unpaired_electrons": 0, "lowest_of_the_charges_tried_at_fermi_levels": "below 0.29 eV", "formation_energy_in_r2scan_ev": 5.57, "correction_included_in_hse06_ev": 0.51, "bonds_of_the_added_Sb": "O at 1.84, O at 1.87, N at 1.93, N at 1.99 Å", "other_minima": [{"uncorrected_energy_over_this_in_hse06_ev": 0.49, "unpaired_electrons": 2, "carriers": "some trapped elsewhere in the film"}], "unpaired_electrons_tried_in_either_method": [0, 2], "starts": {"HSE06": 2, "r²SCAN": 16}, "largest_force_ev_per_angstrom": 0.042, "relaxed_positions_of_atoms_that_moved_over_0.15_angstrom": {"N10": [0.57, 5.52, 5.14], "N18": [8.97, 6.75, 4.94], "O28": [11.61, 8.25, 5.44], "O34": [1.41, 9.7, 7.13], "O41": [10.41, 4.37, 3.53], "O44": [10.88, 7.39, 2.7], "O48": [0.48, 7.29, 0.41], "O52": [1.54, 0.73, 7.82], "O63": [9.15, 7.53, 0.72], "Si78": [10.53, 6.82, 1.14]}}, {"charge": "0", "unpaired_electrons": 1, "carriers": "some trapped elsewhere in the film", "lowest_of_the_charges_tried_at_fermi_levels": "above 0.29 eV and below 1.50 eV", "formation_energy_in_r2scan_ev": 5.07, "bonds_of_the_added_Sb": "O at 1.92, N at 2.08, N at 2.10 Å", "atoms_with_most_spin": [{"atom": "N20", "spin": 0.82, "from_the_added_atom_angstrom": 5.5, "bonds": "Si at 1.68, Si at 1.70 Å"}], "other_minima": [{"uncorrected_energy_over_this_in_hse06_ev": 0.99, "unpaired_electrons": 1, "carriers": "on or beside the defect"}], "unpaired_electrons_tried_in_either_method": [1], "starts": {"HSE06": 2, "r²SCAN": 19}, "largest_force_ev_per_angstrom": 0.027, "relaxed_positions_of_atoms_that_moved_over_0.15_angstrom": {"N1": [10.31, 8.37, 8.04], "N4": [5.48, 7.45, 1.18], "N10": [0.7, 5.5, 5.16], "N11": [6.87, 7.5, 9.68], "N13": [8.04, 6.94, 7.16], "N18": [9.17, 6.86, 4.71], "N19": [1.08, 6.92, 7.71], "N20": [9.27, 5.85, 9.27], "O26": [7.09, 8.04, 3.14], "O28": [11.64, 8.3, 5.65], "O32": [10.52, 10.95, 7.31], "O34": [1.31, 9.71, 7.42], "O37": [8.18, 4.39, 5.86], "O41": [10.56, 4.27, 3.36], "O42": [2.32, 0.08, 10.15], "O44": [9.56, 7.66, 2.27], "O48": [0.4, 7.42, 0.87], "O49": [10.32, 5.81, 6.92], "O52": [1.43, 0.81, 7.74], "O53": [5.92, 8.71, 7.37], "O56": [10.09, 5.33, 1.1], "O59": [8.17, 9.9, 7.36], "O61": [1.02, 0.17, 5.29], "O63": [9.4, 7.51, -0.22], "O65": [6.57, 6.24, 4.97], "O66": [7.39, 5.88, 11.39], "Si76": [6.01, 6.69, 10.97], "Si78": [10.29, 6.95, 1.0], "Si82": [9.57, 9.9, 8.12], "Si84": [8.38, 7.05, 3.23], "Si87": [9.54, 6.83, 7.9], "Si94": [8.05, 6.03, 5.71], "Si95": [0.41, 8.39, 7.18], "Si102": [8.29, 6.71, 10.32], "Si103": [6.61, 7.35, 7.99], "Sb110": [11.22, 7.02, 4.28]}}, {"charge": "−1", "unpaired_electrons": 0, "carriers": "on or beside the defect", "lowest_of_the_charges_tried_at_fermi_levels": "above 1.50 eV", "formation_energy_in_r2scan_ev": 5.96, "correction_included_in_hse06_ev": 0.19, "bonds_of_the_added_Sb": "O at 1.92, N at 2.09, N at 2.10 Å", "unpaired_electrons_tried_in_either_method": [0, 2], "starts": {"HSE06": 1, "r²SCAN": 30}, "largest_force_ev_per_angstrom": 0.013, "relaxed_positions_of_atoms_that_moved_over_0.15_angstrom": {"N1": [10.29, 8.33, 8.05], "N4": [5.51, 7.43, 1.17], "N10": [0.71, 5.47, 5.18], "N11": [6.91, 7.47, 9.69], "N13": [8.05, 7.0, 7.13], "N18": [9.19, 6.86, 4.71], "N19": [1.08, 6.9, 7.71], "N20": [9.32, 5.78, 9.3], "O26": [7.12, 8.05, 3.14], "O28": [11.64, 8.3, 5.66], "O32": [10.52, 10.93, 7.34], "O34": [1.29, 9.67, 7.44], "O37": [8.18, 4.4, 5.86], "O41": [10.56, 4.25, 3.38], "O42": [2.34, 0.09, 10.17], "O44": [9.62, 7.69, 2.32], "O48": [0.4, 7.44, 0.85], "O49": [10.31, 5.83, 6.89], "O52": [1.43, 0.78, 7.76], "O53": [5.92, 8.71, 7.41], "O56": [10.13, 5.36, 1.13], "O59": [8.17, 9.94, 7.37], "O61": [1.03, 0.15, 5.32], "O63": [9.28, 7.57, -0.11], "O65": [6.58, 6.24, 4.96], "O66": [7.41, 5.82, 11.38], "O70": [1.91, 1.49, 3.19], "Si76": [6.07, 6.67, 10.95], "Si78": [10.27, 6.99, 1.0], "Si79": [0.56, 4.19, 4.09], "Si82": [9.57, 9.86, 8.13], "Si84": [8.41, 7.07, 3.24], "Si87": [9.51, 6.73, 8.0], "Si90": [0.66, 11.09, 6.98], "Si94": [8.06, 6.06, 5.73], "Si95": [0.36, 8.36, 7.2], "Si102": [8.38, 6.61, 10.29], "Si103": [6.65, 7.34, 8.01], "Si107": [9.36, 4.52, 2.3], "Sb110": [11.23, 7.01, 4.3]}}], "notes_on_the_results": {"warnings": ["HSE06 often shares a hole between two O in silica, as at five of our six sites of Al there, where spin resonance finds it on one."]}}